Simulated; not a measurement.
{"formula": "YScOSe2", "space_group": "P4/nmm", "property": "band gap under pressure", "method": {"name": "r²SCAN, from cells of slightly less and more volume with the shape and atoms relaxed, at 0 K", "program": "dft", "known_error": "In our tests of r²SCAN on nine mostly stiff crystals without moments, the gap's dE/d ln V was on average 1.0 eV from the measured one and its dE/dP 7 meV per GPa, though a soft crystal's error per GPa can be many times that."}, "caution": "The crystal's structure or ground state is in some doubt; see the notes after the results.", "structure": {"origin_choice": 2, "cell": {"a": 3.865, "c": 13.837}, "sites": [["Y", "2c", 0.25, 0.25, 0.0808], ["Sc", "2c", 0.25, 0.25, 0.6204], ["O", "2a", 0.75, 0.25, 0], ["Se", "2c", 0.25, 0.25, 0.4105], ["Se", "2c", 0.25, 0.25, 0.7984]], "relaxed_in": "r²SCAN", "starting_structure": "a calculated one from the Alexandria database"}, "values": {"gap_slope_with_pressure_meV_per_GPa": -42.4, "gap_slope_with_log_volume_eV": 3.28, "least_direct_gap_slope_with_log_volume_eV": 4.23, "hydrostatic_bulk_modulus_GPa": 77.4}, "ground_state": {"method": "r²SCAN", "program": "dft", "energy_above_hull_meV_per_atom": 88, "band_gap_eV": 0.11, "magnetic_order": "none"}, "notes_on_the_results": {"notes": ["With 1% less and more volume (steps of 0.01 in ln V), and the shape and atoms relaxed, the pressure changes by +0.79 and −0.76 GPa, which is a bulk modulus of 77.4 GPa. Each 1% of volume changes a by 0.29% and c by 0.43%.", "The r²SCAN gap changes by −34 meV when squeezed and by +32 meV when stretched, so dE/d ln V is 3.28 eV and dE/dP is −42.4 meV per GPa.", "The least direct gap changes by −44 meV when squeezed and by +41 meV when stretched, so its dE/d ln V is 4.23 eV and its dE/dP is −54.6 meV per GPa.", "The remaining notes are on the crystal's structure and ground state.", "In r²SCAN, a gap as narrow as this crystal's is often half the real one, or less."]}, "run_times": {"this_property": ["r²SCAN relaxation in a fixed cell, 5 runs (10 atoms, 196 k-points): from 6 s (1 step) to 13 s (4 steps) on 16 vCPUs (AMD EPYC), summing to 44 s.", "r²SCAN single point with band energies (10 atoms, 196 k-points, bands at 125 k-points): 8 s on 16 vCPUs (AMD EPYC).", "r²SCAN single point with band energies, 2 runs (10 atoms, 128 k-points, bands at 87 k-points): 21 to 25 s each on 4 vCPUs (AMD EPYC).", "Together these used 17 vCPU-minutes."]}}